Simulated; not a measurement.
{"formula": "SeS2", "space_group": "C2", "property": "Seebeck coefficient against doping and temperature", "of": {"carriers": "electrons"}, "method": {"name": "Boltzmann equation at a constant relaxation time, on HSE06's bands with spin–orbit coupling, as our own script fitted them to its levels and r²SCAN's", "program": "The DFT code and BoltzTraP2 26.3.1", "known_error": "In our only tests with gaps over 1 eV in r²SCAN, on three oxides and TiCoSb, whose gaps reach 2.2 eV, it fell short of all 14 measured coefficients, typically by a third."}, "notes": ["BoltzTraP2 interpolated the bands from 652 k-points that symmetry leaves distinct, and misses further points near the edges by about 2 meV.", "Each mass is that of one parabolic band with as many electrons and the same conductivity or Seebeck coefficient.", "The values without an axis are for grains of all orientations side by side. In so low a symmetry the axes are the conductivity's principal ones, which are found anew at each doping and temperature.", "While one sign of carrier conducts, the coefficient depends on how the relaxation time changes with energy, and not on its length. The second set of values has scattering in proportion to the density of states, which in doped crystals missed measurements by more, nearly always falling short, and sometimes had the wrong sign.", "Doping only moves the Fermi level in the static crystal's bands, which is crude at 10²¹ per cm³. Phonon drag and polarons are left out, and whether the crystal can be so doped or so heated isn't calculated.", "The remaining notes are on the crystal's structure and ground state.", "The gap in r²SCAN+rVV10 is typically 20 to 30% too narrow, by our tests."], "structure": {"cell": {"a": 7.698, "b": 4.287, "c": 4.612, "beta": 90.78}, "sites": [["Se", "2a", 0, 0, 0], ["S", "4c", 0.0955, 0.3271, 0.3458]], "relaxed_in": "r²SCAN+rVV10", "starting_structure": "a calculated one from the Alexandria database"}, "values": {"net_doping_per_cm3": [1e+18, 1e+19, 1e+20, 1e+21], "seebeck_coefficient_microvolt_per_K": {"300 K": [-499, -304, -138, -80], "600 K": [-644, -447, -266, -142], "900 K": [-739, -541, -349, -186]}, "seebeck_coefficient_with_scattering_by_density_of_states_microvolt_per_K": {"300 K": [-437, -243, -73, -18], "600 K": [-533, -336, -150, -40], "900 K": [-608, -410, -220, -79]}, "seebeck_coefficient_by_axis_microvolt_per_K": {"best conducting": {"300 K": [-485, -289, -118, -90], "600 K": [-683, -487, -302, -160], "900 K": [-772, -574, -380, -204]}, "second": {"300 K": [-522, -327, -163, -67], "600 K": [-606, -410, -228, -116], "900 K": [-697, -500, -310, -158]}, "third": {"300 K": [-496, -301, -134, -69], "600 K": [-629, -433, -251, -121], "900 K": [-714, -517, -325, -161]}}, "conductivity_over_relaxation_time_1e18_per_ohm_m_s": {"300 K": [0.029, 0.29, 2.7, 24], "600 K": [0.026, 0.26, 2.5, 22], "900 K": [0.023, 0.23, 2.3, 21]}, "conductivity_over_relaxation_time_by_axis_1e18_per_ohm_m_s": {"best conducting": {"300 K": [0.044, 0.44, 3.8, 39], "600 K": [0.034, 0.34, 3.5, 39], "900 K": [0.036, 0.36, 3.6, 37]}, "second": {"300 K": [0.03, 0.3, 3.2, 21], "600 K": [0.032, 0.32, 2.9, 19], "900 K": [0.023, 0.23, 2.2, 17]}, "third": {"300 K": [0.014, 0.14, 1.3, 10], "600 K": [0.012, 0.12, 1.1, 8.9], "900 K": [0.0095, 0.095, 0.93, 7.7]}}, "fermi_level_above_the_conduction_band_bottom_eV": {"300 K": [-0.08, -0.02, 0.06, 0.22], "600 K": [-0.24, -0.12, 0.01, 0.19], "900 K": [-0.43, -0.25, -0.06, 0.15]}, "conductivity_mass_in_electron_masses": {"300 K": [0.96, 0.96, 1.0, 1.2], "600 K": [1.1, 1.1, 1.1, 1.3], "900 K": [1.2, 1.2, 1.2, 1.4]}, "seebeck_mass_in_electron_masses": {"300 K": [1.0, 1.1, 1.2, 2.8], "600 K": [1.6, 1.6, 1.8, 2.8], "900 K": [2.2, 2.2, 2.3, 2.8]}, "highest_power_factor_over_relaxation_time_1e10_W_per_m_K2_s": {"300 K": 15, "600 K": 45, "900 K": 71}, "doping_at_that_power_factor_per_cm3": {"300 K": 1e+21, "600 K": 1e+21, "900 K": 1e+21}, "seebeck_coefficient_at_that_power_factor_microvolt_per_K": {"300 K": -80, "600 K": -142, "900 K": -186}, "with_a_coefficient_of_at_least_100_microvolt_per_K": {"highest_power_factor_over_relaxation_time_1e10_W_per_m_K2_s": {"300 K": 9.8}, "doping_at_that_power_factor_per_cm3": {"300 K": 4e+20}, "seebeck_coefficient_at_that_power_factor_microvolt_per_K": {"300 K": -100}}, "gap_of_these_bands_eV": 2.3}, "ground_state": {"method": "r²SCAN+rVV10", "program": "dft", "energy_above_hull_meV_per_atom": 49, "magnetic_order": "none"}, "notes_on_the_results": {"notes": ["The bands are r²SCAN's, corrected by a fit to HSE06's own levels at 73 k-points. Near the edges the fit misses a point that is left out of it by about 5 meV, on average.", "The bands have a gap of 2.30 eV, against a gap of 1.67 eV in r²SCAN with spin–orbit coupling.", "Within 0.3 eV of their bottom, the conduction bands have minima at the zone-boundary point k = (0, 0, 0.5) (one valley), at a point near k = (0.99, 0.34, −0.5) (2 valleys, 0.14 eV higher) and at the zone-boundary point k = (0, 0, 0.5) (one valley, 0.16 eV higher). Here k is in the reciprocal axes of the conventional cell. Valleys with a barrier of under 15 meV between them count as one.", "The highest power factor is sought among the dopings of 10¹⁷ to 10²¹ per cm³ that give the coefficient the carriers' own sign, and leave the Fermi level within 0.5 eV of the gap. At 300, 600 and 900 K it is still rising at one of those limits. At 300 K its coefficient is under 100 μV/K in size, so the carriers' own conduction of heat would leave a poor thermoelectric."]}, "run_times": {"this_property": ["r²SCAN single point, 2 runs (3 atoms): 8 s (120 k-points) and 12 s (480 k-points) on 4 vCPUs (Intel Xeon).", "r²SCAN single point with band energies, 3 runs (3 atoms, 120 k-points): from 5 s (bands at 39 k-points) to 10 s (bands at 206 k-points) on 4 vCPUs, summing to 23 s.", "r²SCAN+SOC single point with band energies, 3 runs (3 atoms, 120 k-points): from 9 s (bands at 139 k-points) to 13 s (bands at 244 k-points) on 16 vCPUs (AMD EPYC), summing to 34 s.", "r²SCAN+SOC single point with band energies, 3 runs (3 atoms, 120 k-points): from 8 s (bands at 13 k-points) to 12 s (bands at 25 k-points) on 4 vCPUs (AMD EPYC), summing to 29 s.", "Gaussian-process model of a hybrid's correction to the bands, 3 runs: 2 to 3 s each on 4 vCPUs (AMD EPYC), summing to 7 s.", "HSE06+SOC single point with band energies, 2 runs (3 atoms, 72 k-points, light settings): 21 s (bands at 28 k-points) and 21 s (bands at 20 k-points) on 16 vCPUs (AMD EPYC).", "BoltzTraP2, band interpolation and Boltzmann transport (3 atoms, 10 bands, 652 irreducible k-points): 13 s on 4 vCPUs (AMD EPYC).", "BoltzTraP2, band interpolation and search for valleys (3 atoms, 10 bands, 652 irreducible k-points): 9 s on 4 vCPUs (AMD EPYC).", "Together these used 27 vCPU-minutes."]}}